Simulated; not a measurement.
{"material": "amorphous Ti₆₂Zr₃₈ oxide", "nominal_atomic_percent": {"O": 66.67, "Ti": 20.67, "Zr": 12.67}, "how_its_cells_were_made": "The learned potential PET-MAD-S 1.6 cooled 6 melts of about 102 atoms (starting temperature 3300 to 3900 K) at 73 to 86 K/ps, with its pressure corrected to DFT's, to 45% of their starting temperature, and then to 300 K in a few ps. VASP, in r²SCAN+rVV10 without spin, then relaxed each glass's atoms and volume at 0 K. Springs kept the hot anions from pairing. So fast a quench leaves more disorder than a real glass has, and the composition may really crystallise or unmix.", "cell": "Number 3 of 6. One cell's values scatter about the glass's.", "atoms_in_the_cell": {"O": 68, "Ti": 21, "Zr": 13}, "structure": {"method": "A learned potential's quench, last relaxed in r²SCAN+rVV10 by our DFT code.", "cubic_cell_side_angstrom": 10.552, "positions_angstrom": {"O": [[6.26, 6.56, 8.92], [4.17, 2.94, 0.08], [2.5, 8.81, 1.01], [5.19, 4.81, 1.11], [4.77, 7.74, 2.67], [1.08, 4.53, 4.07], [0.04, 9.7, 2.06], [8.65, 4.43, 3.29], [1.23, 7.3, 3.43], [9.82, 1.5, 5.42], [4.17, 6.77, 0.36], [9.8, 4.12, 6.1], [8.49, 4.77, 0.05], [3.04, 2.21, 8.27], [10.12, 3.5, 9.1], [3.15, 2.2, 4.46], [5.03, 3.61, 3.63], [7.37, 7.02, 0.9], [6.34, 8.2, 5.18], [2.01, 5.78, 0.87], [5.42, 0.89, 9.34], [2.99, 3.49, 2.14], [1.56, 9.43, 7.02], [7.84, 0.0, 9.58], [5.48, 9.07, 0.13], [3.93, 4.84, 8.78], [6.47, 5.13, 5.57], [6.35, 5.84, 3.21], [0.75, 2.07, 3.34], [2.53, 0.85, 1.83], [8.91, 1.6, 2.62], [8.5, 2.17, 0.01], [9.91, 6.36, 9.01], [6.95, 10.29, 6.78], [9.37, 10.38, 7.67], [0.65, 1.23, 8.42], [1.26, 4.88, 7.96], [3.24, 4.34, 5.83], [1.83, 3.69, 10.24], [9.54, 6.51, 5.06], [1.35, 6.71, 6.36], [5.06, 0.18, 4.09], [1.48, 2.64, 6.48], [10.27, 9.21, 5.01], [5.46, 1.16, 1.6], [2.6, 7.16, 8.76], [10.5, 3.91, 1.56], [3.58, 0.58, 6.44], [8.19, 2.18, 7.71], [4.48, 6.34, 6.69], [0.53, 1.44, 0.43], [8.37, 8.2, 9.66], [10.29, 9.78, 10.22], [8.77, 7.72, 3.05], [5.13, 3.0, 7.07], [1.89, 10.24, 4.15], [10.12, 6.72, 1.18], [6.9, 3.03, 2.25], [8.15, 10.33, 4.37], [3.67, 8.34, 5.14], [3.48, 5.86, 3.63], [8.05, 5.06, 7.95], [4.56, 9.05, 7.92], [7.2, 2.23, 4.89], [8.58, 7.78, 7.03], [2.49, 10.2, 9.57], [7.54, 10.04, 1.68], [6.33, 3.65, 9.2]], "Ti": [[8.11, 1.23, 6.19], [6.86, 4.19, 4.02], [8.72, 3.13, 1.66], [1.33, 10.25, 0.71], [5.76, 6.63, 1.55], [8.18, 3.46, 9.1], [5.0, 3.08, 1.8], [8.07, 9.3, 8.07], [9.61, 0.78, 9.5], [2.94, 4.19, 4.01], [6.33, 0.03, 0.22], [3.29, 0.63, 3.56], [1.4, 2.57, 1.64], [2.75, 6.0, 7.46], [1.25, 3.06, 8.49], [2.19, 0.25, 7.85], [3.49, 2.54, 6.35], [4.84, 2.48, 8.98], [3.52, 4.84, 0.01], [0.29, 3.08, 5.17], [7.93, 6.41, 9.6]], "Zr": [[5.0, 9.64, 6.1], [10.09, 6.0, 3.16], [5.09, 6.72, 4.68], [2.79, 7.19, 2.11], [0.2, 5.18, 10.4], [9.98, 5.91, 7.01], [8.98, 8.53, 1.13], [5.89, 5.07, 7.6], [10.25, 0.28, 3.74], [8.42, 8.28, 4.98], [1.58, 8.4, 5.24], [3.78, 8.53, 9.67], [6.91, 0.91, 3.16]]}}, "density": {"method": "The volume that VASP's r²SCAN+rVV10 gave after the learned potential's quench.", "known_error": "It was 4% from the measured density (root mean square) in 45 oxide glasses and dense films.", "g_per_cm3": 4.63}, "thermal_conductivity": {"method": "Calculated by the harmonic theory of Allen and Feldman, in r²SCAN+rVV10 without spin, by our plane-wave PAW DFT code. That relaxed the cell's atoms again at its volume, to 0.003 eV/Å, and found its force constants by perturbation theory, at 500 eV and Γ. They were interpolated to 4×4×4 wavevectors, with the long-ranged forces of the Born charges. A mode's diffusivity sums its couplings to the others by the heat flux, and we gave that sum's delta function a Gaussian's standard deviation of 1.2 meV, which is four spacings of the lower half of the modes. The modes have Bose–Einstein statistics, and the structure is frozen at every temperature. Anharmonicity, the long free paths of sound waves, any electrons' heat and a film's interfaces are left out.", "known_error": "It usually reads low, and it failed its check on films. For about 55 bulk oxide glasses at room temperature, it gave a median 0.8 of the measured value, and 0.65 to 1.1 for eight in ten. About a quarter of those were measured as diffusivities, which we multiplied by our own heat capacities. For 19 oxide and nitride films the median was 0.8 too, but that range was 0.5 to 1.6, and it predicted the changes between one laboratory's films no better than assuming none. In–Zn and In–Ga–Zn oxides read 0.45 to 0.75, and no oxide of Hf or Zr could be checked. Other temperatures are nearly unchecked, and the cold values can be much lower still, as Si₃N₄'s was at 100 K.", "at_300_k_w_per_m_k": 1.15, "along_x_y_and_z_at_300_k_w_per_m_k": [1.16, 1.12, 1.18], "by_temperature_w_per_m_k": {"100 K": 0.515, "150 K": 0.759, "200 K": 0.937, "250 K": 1.06, "300 K": 1.15, "400 K": 1.26, "500 K": 1.33, "600 K": 1.36}}, "dielectric_response": {"method": "Perturbation theory in r²SCAN+rVV10 by our DFT code, on a shifted 2×2×2 mesh, with the ions' part from the harmonic modes at Γ. One soft mode can dominate that part in a cell.", "known_error": "These weren't themselves checked against measurements. In 356 oxide cells both constants were a median 2% above those of a method in VASP, whose static constant erred by about 25% against measured oxides. That one was 1.6 to 1.8 times too high for five of nine films with much La or Zr, and only 0.4 to 0.6 of the four highest measured constants, those of Nb₂O₅, SrTa₂O₆, LaLuO₃ and a bismuth borate.", "electronic_dielectric_constant": 5.35, "static_dielectric_constant": 29.8, "mean_born_charges_e": {"O": -2.66, "Ti": 5.13, "Zr": 5.63}}, "run_times": ["r²SCAN+rVV10 relaxation, perturbation theory with a field and Allen–Feldman sums in our DFT code (102 atoms): 528 s on 16 vCPUs (AMD EPYC)."]}